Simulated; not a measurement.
{"formula": "NaBF4", "space_group": "Cmcm", "property": "lattice thermal conductivity", "of": {"temperature_K": 300}, "method": {"name": "the phonons' Boltzmann equation with three-phonon, four-phonon and isotope scattering, and wave-like tunnelling between branches, on forces from r²SCAN", "program": "The DFT code, phono3py 4.13 and FourPhonon 1.3, with our own scripts for the force constants", "known_error": "In our tests near 300 K, some in PBEsol, crystals that were too anharmonic for this method or had imaginary modes came out at 0.3 to 4 times the measured value."}, "notes": ["An element's sites are numbered in the order in which the structure lists them.", "Wavevectors q are in the reciprocal axes of the conventional cell.", "The remaining notes are on the crystal's structure and ground state.", "The gap of a halide in r²SCAN is typically 25 to 35% too narrow, by our tests."], "caution": "Some of these results are doubtful; see the notes after them.", "structure": {"cell": {"a": 6.772, "b": 6.082, "c": 6.77}, "sites": [["Na", "4c", 0, 0.1481, 0.25], ["B", "4c", 0, 0.6515, 0.25], ["F", "8f", 0, 0.213, 0.5824], ["F", "8g", 0.1679, 0.5174, 0.25]], "relaxed_in": "r²SCAN", "starting_structure": "a measured one from the Crystallography Open Database"}, "values": {"conductivity_W_per_m_K": null}, "ground_state": {"method": "r²SCAN", "program": "dft", "energy_above_hull_meV_per_atom": 0, "magnetic_order": "none"}, "notes_on_the_results": {"notes": ["The conductivity isn't settled, since the calculation gives its phonons a mean width of 19.6% of their frequencies, counting none as over 100%, which is too wide for the method, whose limit is 8%. That width may be the method's error, since the crystal has stiff bonds, with phonons up to 1179 cm⁻¹, and where such bonds swing, as in a molecular ion, this method can overstate four-phonon scattering. Without four-phonon scattering, whose calculated rates are unsure once they are so high, the mean width would be 4.1%. The fitted force constants give no imaginary phonon.", "The solution itself came to 0.94 W/(m K), as a mean over directions. That and the figures below may be far off, and count as no values. In our tests, crystals that were too anharmonic mostly came out at 0.4 to 0.9 times their measured conductivities, but CuI at 4 times. The force constants were fitted to the forces in 118 randomly displaced supercells, with Born charges found by perturbation theory with r²SCAN.", "By direction, the solution came to 1.00 W/(m K) along a, 0.90 along b and 0.92 along c.", "The heat capacity is 2.55 MJ/(m³ K). In displacements as large as classical thermal motion's, the cubic forces are 16% of the harmonic ones. The strongest bonds set that figure, which says little of a loosely held atom. Over all the modes, most of which carry little heat, the phonons' widths are on average 19.6% of their frequencies, and would be 4.1% without four-phonon scattering. Four-phonon collisions make 42% of the scattering of those that carry the heat.", "Half of the heat is carried by phonons below 47 cm⁻¹, and nine tenths below 185, in a spectrum that reaches 1179 and whose widest gap runs from 782 to 1019. Half is carried by free paths of over 4.8 nm, in modes that hold 0.88% of the heat capacity. Half is carried by phonons that are faster than 2.4 km/s, and half by those that live longer than 1.9 ps. These medians follow whichever modes still carry the heat, so more scattering can raise them.", "By frequency, in steps of 50 cm⁻¹ from zero, the shares of the heat are 56, 24, 7, 3, 3, 0 and 2%, with 5% above 350. By branch, counted from the lowest at each wavevector, the first 6 carry 29, 23, 18, 8, 1 and 1%, and the other 30 together 20%.", "These are the 8 modes with the largest shares of the heat on this mesh of 686 wavevectors, each with its number of equivalent wavevectors, its frequency, speed and lifetime, and their joint share: branch 1 at q = (1/7, 1/7, 0), ×4, 22 cm⁻¹, 2.3 km/s, 11 ps, 2.7%; branch 1 at q = (0, 1/7, 1/7), ×4, 21 cm⁻¹, 2.3 km/s, 9.7 ps, 2.4%; branch 3 at q = (1/7, 0, 0), ×2, 34 cm⁻¹, 4.8 km/s, 4.0 ps, 2.4%; branch 1 at q = (1/7, 0, 1/7), ×4, 24 cm⁻¹, 2.4 km/s, 8.3 ps, 2.3%; branch 3 at q = (1/7, 1/7, 1/7), ×8, 52 cm⁻¹, 3.8 km/s, 1.8 ps, 2.2%; branch 3 at q = (1/7, 0, 1/7), ×4, 39 cm⁻¹, 4.0 km/s, 2.8 ps, 2.0%; branch 2 at q = (0, 0, 1/7), ×2, 18 cm⁻¹, 2.5 km/s, 12 ps, 2.0%; branch 3 at q = (0, 0, 1/7), ×2, 37 cm⁻¹, 4.9 km/s, 3.1 ps, 2.0%. The modes nearest Γ also stand for the longer waves that the mesh misses, so their shares, and those of the lowest frequencies, depend on the mesh. The four-phonon rates are sampled at random, so the lifetime and share of a mode that is scattered mostly that way can be far off.", "It would be 90% higher without four-phonon scattering, 1% higher with one isotope of each element, and the same by relaxation times. The rise without four-phonon scattering is more than those collisions' share suggests, partly since it rests on modes with little other scattering, which are sampled coarsely. Tunnelling between modes gives 39% of it, or 0.37 W/(m K), which is left out of the shares of the heat above. Our own correction for the longest sound waves, which phono3py's mesh samples poorly, gives 9% of the conductivity. In grains of 100 nm, whose walls scatter every phonon, it is 0.89 W/(m K), or 95% as much. That includes 0.37 W/(m K) of tunnelling, which was calculated again with the walls' scattering added to the modes' widths. Of the heat in those grains, tunnelling aside, half is carried below 48 cm⁻¹ and nine tenths below 199, and the lowest three branches carry 67%. With tunnelling, the conductivity within such a grain is 0.95 W/(m K) along a, 0.85 along b and 0.87 along c. Tunnelling isn't calculated again for the mean values without four-phonon scattering and with one isotope of each element, but is held at 0.37 W/(m K).", "By the fitted force constants, the lowest optical mode at Γ is 41 cm⁻¹, moving the atoms mostly along a, with 74% of its kinetic energy on F (46% on F1 and 27% on F2), 16% on Na and 10% on B; and the lowest mode of the waves that double the cell, at q = (0, 0, 1/2), is 28 cm⁻¹, moving the atoms mostly along a, with 70% of its kinetic energy on F (38% on F1 and 32% on F2) and 20% on Na. Under 40 cm⁻¹ the fit can be off by tens of cm⁻¹, and can hide a weak instability. A mode can be low because its atoms are heavy, so these shares needn't show which atom is held most loosely.", "At 300 K its phonons are strongly damped. Heat then also shifts their frequencies, which is left out, and can change the value by a third or more. The widths and the four-phonon share may be too high, and the conductivity too low, since the crystal has stiff bonds, with phonons up to 1179 cm⁻¹, and where such bonds swing, as in a molecular ion, this method can overstate four-phonon scattering.", "A separate calculation of its harmonic spectrum, by frozen waves, found no imaginary mode at its own wavevectors."]}, "run_times": {"this_property": ["Drawing of randomly displaced supercells: 2 s on 4 vCPUs (AMD EPYC).", "r²SCAN single point, 26 runs: from 7 s to 11 s (both of those: 60 atoms, 2×2×2 k-mesh) on 16 vCPUs (AMD EPYC), summing to 3.8 min.", "r²SCAN single point, 96 runs: from 9 s (36 atoms, 2×2×2 k-mesh) to 24 s (60 atoms, 6 k-points) on 4 vCPUs (AMD EPYC), summing to 24 min.", "r²SCAN DFPT permittivity and Born charges with their ground state (12 atoms, 72 k-points, further k-points of its own for the field's response): 7 s on 16 vCPUs (AMD EPYC).", "phono3py and FourPhonon, phonon Boltzmann transport with three-phonon scattering and randomly sampled four-phonon processes, after a fit of force constants to given forces (12 atoms, 686 three-phonon q-points): 3.8 min on 16 vCPUs (Intel Xeon).", "Together these used 3.6 vCPU-hours."]}}